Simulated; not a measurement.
{"formula": "Li2In2SiSe6", "space_group": "Cc", "property": "point defect", "of": {"defect": "In vacancy", "site": ["In", "4a", 0.3441, 0.0674, 0.0095]}, "method": {"name": "r²SCAN+rVV10 supercell at one k-point, searched from several starting structures in PBEsol, corrected for its size, and set against HSE06's band edges", "program": "VASP 6.6.1, with our DFT code for the band edges and the permittivity, and pydefect 0.10.1 for the correction"}, "notes": ["Charges from +3 to −3 were calculated, in a supercell of 66 atoms whose images lie 12.6 Å apart. There, at one mean-value k-point, away from Γ, VASP relaxed 53 defect structures with PBEsol, and then, with r²SCAN+rVV10, the best at each charge that the defect held. A relaxation stops, often at its first step in the second functional, once it is predicted to gain under 4 meV more in the first or 8 meV in the second, and that gain is counted. One that runs out of steps may have up to 50 meV left. The size correction (after Kumagai and Oba) uses a static permittivity of 8.8 to 10.7 by axis. Of two sites it is on the one that is lowest at a charge of −3, by 0.23 eV in PBEsol. Its other charges were started only there, and on another site its levels may differ.", "The remaining notes are on the crystal's structure and ground state.", "The gap in r²SCAN+rVV10 is typically 20 to 30% too narrow, by our tests."], "caution": "Some of these results are doubtful; see the notes after them.", "values": {"host_band_gap_eV": 2.46, "stable_charges": [2, 1, -1, -3], "further_charges_may_be_stable": true, "transition_levels": [{"charges": "+2/+1", "above_valence_band_eV": 0.38, "below_conduction_band_eV": 2.08}, {"charges": "+1/-1", "above_valence_band_eV": 1.04, "below_conduction_band_eV": 1.41}, {"charges": "-1/-3", "above_valence_band_eV": 1.74, "below_conduction_band_eV": 0.72}], "formation_energy_with_fermi_level_at_valence_band_top_eV": {"+3": 0.95, "+2": 0.8, "+1": 1.18, "0": 2.38, "-1": 3.27, "-2": 5.11, "-3": 6.75}, "formation_energy_with_fermi_level_in_mid_gap_eV": 2.04, "growth_for_these_energies": {"favours_the_defect": "most", "chemical_potentials_from_elements_at_0_K_eV": {"In": -1.93}, "in_equilibrium_with": ["elemental Se", "solid SiSe₂ (structure by analogy)", "solid Li₄SiSe₄ from our own calculations"]}, "opposite_growth": {"chemical_potentials_from_elements_at_0_K_eV": {"In": -0.65}, "in_equilibrium_with": ["elemental Si", "solid LiInSe₂ from the Materials Project", "solid InSiSe₃ (structure by analogy)"], "adds_to_formation_energy_eV": 1.28}, "unpaired_electrons": {"+2": 1, "+1": 0, "-1": 0, "-3": 0}, "capture_of_a_carrier": {"charge_before": 1, "captures": "electron", "zero_phonon_line_eV": 1.26, "relaxation_energy_eV": 1.32, "mean_phonon_energy_meV": null, "huang_rhys_factor": null, "classical_barrier_to_nonradiative_capture_eV": null, "emission_peak_if_radiative_eV": null, "emission_width_at_300_K_eV": null}}, "structure": {"cell": {"a": 12.67, "b": 7.368, "c": 12.614, "beta": 109.92}, "sites": [["Li", "4a", 0, 0.1016, 0], ["Li", "4a", 0.2102, 0.3007, 0.6654], ["In", "4a", 0.0222, 0.4035, 0.3127], ["In", "4a", 0.3441, 0.0674, 0.0095], ["Si", "4a", 0.2749, 0.2328, 0.2516], ["Se", "4a", 0.0178, 0.2544, 0.4978], ["Se", "4a", 0.1979, 0.2638, 0.0627], ["Se", "4a", 0.2044, 0.0191, 0.8029], ["Se", "4a", 0.2305, 0.4795, 0.335], ["Se", "4a", 0.3959, 0.2364, 0.6222], ["Se", "4a", 0.4635, 0.2485, 0.3021]], "relaxed_in": "r²SCAN+rVV10", "starting_structure": "a measured one from the Crystallography Open Database"}, "ground_state": {"method": "r²SCAN+rVV10", "program": "our DFT code", "energy_above_hull_meV_per_atom": 0, "magnetic_order": "none"}, "notes_on_the_results": {"notes": ["Aligned by the mean electrostatic potential, HSE06's valence-band top lies 0.32 eV below r²SCAN+rVV10's, and its conduction-band bottom 0.20 eV above r²SCAN+rVV10's, whose gap is 1.94 eV with the supercell's settings. Unless it is said below, a deep level stays put while those edges move, so its depth changes by that edge's shift.", "The level (+1/−1) takes more than one electron at once (negative U), and there the charge 0 lies 0.15 eV higher. The level (−1/−3) takes more than one electron at once, but there the charge −2 lies 0.10 eV higher, so near that a negative U isn't shown.", "At a charge of −3, its 4 nearest Se (at first 2.62 Å away) move by up to 0.4 Å outwards and 0.1 Å inwards. At a charge of −1, one Se atom nearby moves 1.2 Å towards the site, and then has 1 Si at 2.32 Å, 1 Se at 2.42 Å and 1 Li at 2.97 Å, while 2 other Se atoms move 0.7 to 0.8 Å. At a charge of +1, one Se atom nearby moves 3.0 Å, into the empty site, and then has 3 Se at 2.48 to 2.69 Å. At a charge of +2, with one unpaired electron and 89% of the atoms' spin on four Se, one Se atom nearby moves 2.7 Å, into the empty site, and then has 3 Se at 2.44 to 2.62 Å.", "At a charge of +1 the defect can capture an electron from the conduction-band bottom, which frees 1.26 eV. The atoms then rearrange, by 35.5 amu^½ Å in mass-weighted distance, and give 1.32 eV to phonons, which is more than that, so it gives off no light. Of that relaxation, 0.11 eV is the correction for the cell's size, mostly for the ions' polarisation beyond it. The motion and its forces are only those within the cell. An atom moves by 1.5 Å or more, so that distance is too long if a like site lies nearer. By the forces that set off that motion, the phonons' mean energy is 11 meV, and so the Huang–Rhys factor is 126. The two states' parabolas cross 0.00 eV up, which is the classical barrier to capture without light. Any error in HSE06's gap passes into these energies. This capture is at the level (+1/0), 1.20 eV above the valence-band top and 1.26 eV below the conduction-band bottom. That isn't among the levels above, since the state at a charge of 0 misses being stable by 0.15 eV where it comes nearest. In that state, with one unpaired electron and 76% of the atoms' spin on two Se, one Se atom nearby moves 1.7 Å towards the site, and then has 1 Se at 2.38 Å and 1 Si at 2.41 Å, while one other Se atom moves 0.9 Å towards the site. One pair of parabolas doesn't describe so long a move, so the phonons' energy, the Huang–Rhys factor and the barrier can't be trusted. In our tests in GaN, this method's emission peaks were 0.15 to 0.9 eV too low.", "At a charge of +3 and +1 at least one starting structure didn't settle, or rearranged the whole cell, and is left out. At a charge of −1 or above, the vacancy's holes can bond the anions around it in many ways. So further starting structures brought those anions together, or moved one towards the empty site. The most promising new structures, if any, were also relaxed in r²SCAN+rVV10, and count where it finds them clearly lower. A still lower one isn't ruled out.", "With the Fermi level at the valence-band top, Si on In's site and a distant vacancy of Si together cost 1.6 eV less, so there this vacancy may turn into such a pair. With the Fermi level at the conduction-band bottom, Li on In's site and a distant vacancy of Li together cost 1.3 eV less, so there this vacancy may turn into such a pair.", "With the Fermi level less than 0.21 eV below the conduction-band bottom its energy is below zero, so it would form until it had pushed the Fermi level back.", "The size correction reaches 2.1 eV, so the energy at a charge of −3 is less sure. At a charge of +1 and +2 it has in effect become Se on In's site beside a vacancy of Se. No barrier to that change was calculated, so a plain vacancy may persist, with other levels. Only the nearest neighbours are listed, so longer bonds may be left out. HSE06 often makes so wide a gap too narrow, by a few tenths of an eV or, in the widest, by over 2 eV, so levels may lie further from one edge or both than is given, and one just inside the true gap may be missed. The edges' error also passes into the formation energies of charged states, and of those with a shallow or localised carrier."], "on_the_method": {"known_error": "This sort of defect wasn't checked systematically, but donors' levels deeper than 0.1 eV were 0.4 eV from measured ones on average, and anion vacancies' 0.6 eV; formation energies were 0.5 eV off for Schottky and Frenkel pairs, nearly all in halides, and a like calculation of neutral oxygen vacancies was 0.8 eV off."}}, "run_times": {"this_property": ["Our DFT code, r²SCAN single point (22 atoms, 24 k-points): 23 s on 4 vCPUs (AMD EPYC).", "Our DFT code, r²SCAN single point (22 atoms, 75 k-points): 15 s on 16 vCPUs (AMD EPYC).", "Our DFT code, r²SCAN single point with band energies (22 atoms, 24 k-points, bands at 54 k-points): 36 s on 16 vCPUs (Intel Xeon).", "Our DFT code, r²SCAN single point with band energies (22 atoms, 24 k-points, bands at 5 k-points): 22 s on 4 vCPUs (AMD EPYC).", "Our DFT code, HSE06 single point (22 atoms, 24 k-points): 2.8 min on 32 vCPUs (Intel Xeon).", "Our DFT code, r²SCAN single point with band energies (22 atoms, 32 k-points, bands at 4 k-points): 57 s on 4 vCPUs (Intel Xeon).", "Our DFT code, r²SCAN DFPT Γ-point phonons, permittivity and Born charges with their ground state (22 atoms, 30 k-points, further k-points of its own for the field's response): 7.0 min on 16 vCPUs (Intel Xeon).", "pydefect, finite-size charge corrections, 57 runs: 2 to 3 s each on 4 vCPUs, summing to 1.9 min.", "Its runs, timed or not, include those on the perfect crystal, and any on an element, but not those behind its hull of competing phases."]}}